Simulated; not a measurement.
{"formula": "C13H15N2O5PS", "space_group": "P-1", "property": "Bader charges", "method": {"name": "r²SCAN+rVV10, with Bader's analysis of the density", "program": "our DFT code", "known_error": "In our tests on over 100 crystals, our DFT code's and VASP's mean charges of an element differed by 0.01 e in the median, and by about 0.3 e at most, in perchlorates, where our DFT code's match a calculation with all the electrons."}, "notes": ["Sites are numbered by element in the order of the structure's list, and are given only where an element's atoms differ by 0.05 e or more.", "A Bader charge is not an oxidation state: in a salt it's usually smaller, and in an alloy it also counts how the atoms share the space.", "Our own script averages the atoms' charges, and gives any maximum of the density on a bond between two like atoms of a non-metal or metalloid to those atoms.", "The remaining notes are on the crystal's structure and ground state.", "In a crystal of molecules, the gap in r²SCAN+rVV10 was typically 35 to 45% narrower than by G₀W₀ in our tests."], "caution": "The crystal's structure or ground state is in some doubt; see the notes after the results.", "values": {"mean_charges_e": {"C": 0.35, "H": 0.11, "P": 3.33, "O": -1.27, "N": -1.02, "S": -1.08}, "charges_of_unlike_sites_e": {"C1": 1.53, "C2": 0.31, "C3": 0.55, "C4": 0.01, "C5": 1.0, "C6": 0.42, "C7": 0.39, "C8": 0.0, "C9": 0.01, "C10": -0.02, "C11": -0.03, "C12": -0.02, "C13": 0.43, "H1": 0.17, "H2": 0.08, "H3": 0.52, "H4": 0.03, "H5": 0.08, "H6": 0.1, "H7": 0.05, "H8": 0.14, "H9": 0.1, "H10": 0.03, "H11": 0.07, "H12": 0.04, "H13": 0.06, "H14": 0.08, "H15": 0.06, "O1": -1.24, "O2": -1.18, "O3": -1.37, "O4": -1.21, "O5": -1.37, "N1": -1.15, "N2": -0.88}, "mean_basin_volumes_Å3": {"C": 9.4, "H": 6.1, "P": 4.6, "O": 15.9, "N": 11.9, "S": 35.9}}, "structure": {"cell": {"a": 7.103, "b": 7.475, "c": 15.515, "alpha": 92.91, "beta": 101.5, "gamma": 114.84}, "sites": [["C", "2i", 0.0939, 0.1018, 0.2416], ["C", "2i", 0.1243, 0.6753, 0.8708], ["C", "2i", 0.1036, 0.8219, 0.31], ["C", "2i", 0.1304, 0.0132, 0.3233], ["C", "2i", 0.1964, 0.1191, 0.4133], ["C", "2i", 0.204, 0.8096, 0.4611], ["C", "2i", 0.2728, 0.2834, 0.0156], ["C", "2i", 0.2351, 0.0051, 0.4828], ["C", "2i", 0.2431, 0.6978, 0.5251], ["C", "2i", 0.3071, 0.0898, 0.5727], ["C", "2i", 0.3129, 0.7849, 0.6134], ["C", "2i", 0.3446, 0.9805, 0.6373], ["C", "2i", 0.43, 0.8937, 0.1174], ["H", "2i", 0.0555, 0.7381, 0.2441], ["H", "2i", 0.1202, 0.5673, 0.9158], ["H", "2i", 0.1493, 0.3549, 0.3218], ["H", "2i", 0.1742, 0.8209, 0.9095], ["H", "2i", 0.1778, 0.155, 0.0441], ["H", "2i", 0.2139, 0.2584, 0.9437], ["H", "2i", 0.2372, 0.6836, 0.8309], ["H", "2i", 0.2225, 0.5486, 0.5049], ["H", "2i", 0.3338, 0.2424, 0.5898], ["H", "2i", 0.3925, 0.8669, 0.0448], ["H", "2i", 0.3467, 0.701, 0.6643], ["H", "2i", 0.4413, 0.3144, 0.0339], ["H", "2i", 0.4004, 0.0482, 0.7065], ["H", "2i", 0.4111, 1.024, 0.14], ["H", "2i", 0.4072, 0.0869, 0.8555], ["P", "2i", 0.3034, 0.5274, 0.1522], ["O", "2i", 0.0565, 0.0153, 0.1662], ["O", "2i", 0.1349, 0.7186, 0.3739], ["O", "2i", 0.251, 0.4569, 0.0482], ["O", "2i", 0.2209, 0.292, 0.4315], ["O", "2i", 0.2803, 0.7293, 0.1492], ["N", "2i", 0.0881, 0.3929, 0.1883], ["N", "2i", 0.1038, 0.2862, 0.2574], ["S", "2i", 0.4325, 0.4556, 0.7774]], "relaxed_in": "r²SCAN+rVV10", "starting_structure": "a measured one from the Crystallography Open Database"}, "ground_state": {"method": "r²SCAN+rVV10", "program": "our DFT code", "energy_above_hull_meV_per_atom": 286, "magnetic_order": "none"}, "notes_on_the_results": {"notes": ["The remaining notes are on the crystal's structure and ground state.", "The crystal's relaxation moved far from the starting structure.", "Its volume ends 7% smaller than in the measured structure from which it began. The calculation leaves out thermal and zero-point expansion."]}, "run_times": {"this_property": ["Our DFT code, r²SCAN+rVV10 single point with Bader charges (74 atoms, 60 k-points): 65 s on 16 vCPUs (Intel Xeon)."]}}